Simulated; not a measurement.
{"formula": "Al2S3", "space_group": "I4_1/amd", "property": "refractive index and optical absorption", "method": {"name": "r²SCAN by independent particles, moved to HSE06's gap, without excitons, local fields, phonons or spin–orbit coupling", "program": "dft", "known_error": "In our tests on 54 crystals with direct gaps over 1.2 eV, it missed the refractive index measured below the gap by 3% on average, while Abbe numbers were about a quarter too high, and absorption near the edge was often only half the measured."}, "notes": ["The onsets share the error of HSE06's gap. In our tests on 150 semiconductors to which it gave 1 to 4 eV, HSE06 missed the measured gap by 0.3 eV on average, and was up to about 1 eV too narrow in ionic ones.", "The remaining notes are on the crystal's structure and ground state.", "The gap in r²SCAN is typically 20 to 30% too narrow, by our tests."], "structure": {"origin_choice": 2, "cell": {"a": 7.05, "c": 29.953}, "sites": [["Al", "8c", 0, 0, 0], ["Al", "8e", 0, 0.25, 0.2047], ["Al", "16h", 0, 0.0206, 0.6683], ["S", "16h", 0, 0.0073, 0.7496], ["S", "16h", 0, 0.013, 0.078], ["S", "16h", 0, 0.0192, 0.4131]], "relaxed_in": "r²SCAN", "starting_structure": "a calculated one from the Materials Project"}, "values": {"refractive_index_at_long_wavelengths": 2.36, "electronic_permittivity": 5.58, "refractive_index_at_589_nm": 2.45, "refractive_index_at_589_nm_by_polarisation": {"across c": 2.44, "along c": 2.46}, "birefringence_at_long_wavelengths": 0.009, "birefringence_at_589_nm": 0.011, "abbe_number": null, "onset_of_direct_absorption_at_1_per_μm_eV": 3.95, "onset_above_band_gap_eV": 1.36, "onset_of_direct_absorption_at_10_per_μm_eV": 5.01, "direct_absorption_at_589_nm_per_μm": 0, "efficiency_of_an_ideal_solar_cell_0.5_μm_thick_by_direct_absorption_percent": 0.9}, "ground_state": {"method": "r²SCAN", "program": "dft", "energy_above_hull_meV_per_atom": 0, "magnetic_order": "none"}, "notes_on_the_results": {"notes": ["Every transition is moved up by 0.53 eV, which makes the least direct gap 2.66 eV, as in HSE06. The band gap in HSE06 is 2.59 eV, and without phonons nothing is absorbed between the two.", "The transition across r²SCAN's least direct gap, at Γ, is forbidden or nearly so: its Kane energy 2|p|²/m is under 0.01 eV. The first transition at that point whose mean Kane energy is 1 eV or more lies 1.66 eV higher.", "Direct absorption that is under 1 per μm, but can still matter in a thick piece, begins at the least direct gap of 2.66 eV.", "Up to 10 eV, the mean ε₂, smoothed, has a peak of 12 at 6.9 eV.", "The mean index rises by 0.0646 from 656 to 486 nm, for an Abbe number of 22.4, which doesn't count, since the crystal absorbs at or near those wavelengths.", "Sunlight (AM1.5G) offers 5.2 mA/cm² above the band gap of 2.59 eV, of which a film 500 nm thick on a mirror, with no reflection at its front, absorbs 0.4. With only the radiative loss of a perfect absorber with that gap, a film's efficiency would be 0.9%."]}, "run_times": {"this_property": ["HSE06 single point with band energies (40 atoms, 25 k-points, bands at 1 k-point): 2.9 min on 32 vCPUs (AMD EPYC).", "r²SCAN single point with independent-particle optics, 2 runs (40 atoms, 25 k-points): 33 s (1 k-point for the optics, 62 empty bands) and 14 min (145 empty bands) on 4 vCPUs (Intel Xeon).", "Together these used 2.5 vCPU-hours."]}}